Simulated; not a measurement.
{"formula": "BeO", "space_group": "P6_3mc", "property": "the electronic and static permittivities, Born charges and optical vibrations at Γ", "method": {"name": "the dielectric response, starting from the crystal as relaxed in revPBE+D3", "program": "our DFT code", "run_in": "revPBE+D3", "as_run": ["Our DFT code calculated the response to a field and the vibrations at Γ by perturbation theory in revPBE+D3, for the relaxed crystal."], "by_quantity": ["birefringence: revPBE+D3, of the electrons alone, at long wavelengths; in size", "refractive index: revPBE+D3, of the electrons alone, at long wavelengths"], "in_general": "Perturbation theory gives the electronic permittivity and, except in most magnets, the Born charges. Where it can't take the ground state's functional, another stands in. Harmonic vibrations give the ions' part. Against measurements, r²SCAN's electronic permittivity was typically 5% off (HSE06's 2%), at worst 31% high or 66% low, and the top frequency 3%. Across 120 crystals, r²SCAN's static permittivity was typically 4% off below 20, and 21% above. Our DFT code gives the electrons' response and force constants. A repeat uses VASP. Our own scripts take slopes where runs give only forces or Berry phases, impose symmetry and sum rules, find the modes, and apply Gonze and Lee's formulas."}, "notes": ["Our DFT code calculated the response to a field and the vibrations at Γ by perturbation theory in revPBE+D3, for the relaxed crystal."], "values": {"electronic_permittivity": 3.08, "static_permittivity": 7.0, "refractive_index": 1.756, "birefringence": 0.018, "lowest_optical_vibration_at_Γ_in_cm⁻¹": 327, "highest_vibration_at_Γ_without_the_longitudinal_shift_in_cm⁻¹": 884, "highest_vibration_at_Γ_with_the_longitudinal_shift_in_cm⁻¹": 1100}, "structure": {"cell": {"a": 2.685, "c": 4.361}, "sites": [["Be", "2b", "1/3", "2/3", 0], ["O", "2b", "1/3", "2/3", 0.3776]], "relaxed_in": "revPBE+D3", "starting_structure": "a measured one from the Crystallography Open Database"}, "notes_on_the_results": {"notes": ["Electronic permittivity ε∞, with the ions held: 3.06 in the plane of a and b and 3.13 along c, with a mean of 3.08. Well below the gap and above the vibrations, the mean gives a refractive index of 1.756, and the birefringence is 0.018, with the higher index for a field along c.", "Born charges in e, as means over directions: Be +1.81, O −1.81. For a shift and a field along c they are +1.86 and −1.86.", "Static permittivity, with the ions free and the cell held: 6.72 in the plane of a and b and 7.50 along c, with a mean of 6.98. Of the 3.90 that the ions add to the mean, 2.44 comes from the vibration at 743 cm⁻¹ (kinetic energy 64% Be and 36% O) and 1.46 from that at 703 cm⁻¹ (64% Be and 36% O). The polar vibrations' mean frequency, weighted by what each adds and taken over inverse squares, is 727 cm⁻¹.", "Optical vibrations at Γ, without the longitudinal shift, in cm⁻¹: 327 (×2), 703*, 707 (×2), 729, 743* (×2), 884. Those marked * are infrared-active. The lowest one's kinetic energy is 67% O and 33% Be, and the highest one's 97% Be. With the field that a long polar wave brings, the highest frequency in any direction is 1100 cm⁻¹, and that vibration's kinetic energy is 64% Be and 36% O."]}, "run_times": {"this_calculation": ["Our DFT code, revPBE+D3 DFPT Γ-point phonons, permittivity and Born charges with their ground state (4 atoms, 486 k-points): 15 s on 4 vCPUs (Intel Xeon)."]}}